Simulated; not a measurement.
{"step": "PH* → H* + P*", "face": "IrSi(011)", "about": "Part of a network of reactions for the thermal atomic layer deposition of IrSi on itself. The slab was cut from the crystal at rev-vdW-DF2's lattice (a = 5.556, b = 3.295, c = 6.265 Å), and is 7.4 Å thick, with its lowest 50% of atoms held and Si outermost. In rev-vdW-DF2 it had the lowest surface energy, by only 1 to 3%, of 38 endings of 9 low-index faces that aren't polar, each in its smallest cell, at chemical potentials midway between those of the film's equilibria with its two neighbouring solids. In rev-vdW-DF2's tests of this slab with Cl, CO and an adatom, a finer k-mesh than the energies' moved an energy of adsorption by up to 0.03 eV (1.6%), and more held layers by 0.07 eV (4.1%), where the percentages are of those energies' mean size.", "method": "Plane-wave PAW DFT in our DFT code. rev-vdW-DF2 made the structures and vibrations, from starts that learned potentials proposed, and r²SCAN+rVV10, optB88-vdW and RPBE are single points on those structures. optB88-vdW is close kin to rev-vdW-DF2, so their agreement shows little, and RPBE has no dispersion, so it binds large fragments too weakly. A star marks what is adsorbed. Each fragment is alone in its cell on a clean face, where a film that grows is crowded and rough. Energies are electronic, with no zero-point energy unless they say so. The slab is Ir48Si48, with its lowest 48 atoms held, in a cell of 1.57 nm² by 22.5 Å, with a dipole correction. Its k-mesh is 2×2 shifted for structures and 2×2 shifted for energies, which are extrapolated from a Gaussian smearing of 0.2 eV. Each energy had a search for lower electronic states. rev-vdW-DF2's also tested for a magnet, and the other methods have spin only where it found one. Wavenumbers are with the slab held still, so by the reduced mass the stretch of a bond to one of its atoms is too low, by up to about half where that atom is much the lighter. Reactants and products are each at their lowest found, and apart, from runs that aren't among those timed here. Atoms count as bonded within 1.22 times the sum of their covalent radii plus 0.1 Å, and hollows of different stacking aren't told apart.", "search": "The learned potential PET-MAD began 18 scans and 40 guesses with the bonds half made, and refined the lowest, which it also tried at 24 other places. Another learned potential climbed from 32 copies of the lowest tops. DFT tried 4 of the lowest paths, and a lower one may exist. Moves between sites and conformers are taken to be faster than the step. One calculator jumped between all these structures, which is the likely cause of any warning on its trajectory's energy.", "known_errors": ["Against 15 barriers of small molecules on Ru, Rh, Ir and NiAl, derived from measurements (three are those of functionals that match molecular beams, one of them RPBE), the mean absolute error was 0.41 eV (46% of the mean size) in rev-vdW-DF2, 0.50 (55%) in r²SCAN+rVV10, 0.35 (39%) in optB88-vdW and 0.16 (18%) in RPBE. On average rev-vdW-DF2 put the 7 from the gas 0.56 eV (77%) too low, the 5 splittings on the surface 0.29 eV (31%) too low and the 3 recombinations 0.28 eV (22%) too high. In rev-vdW-DF2, 29 differences between them of over 0.2 eV (0.87 on average) were 58% off, and 86% had the right sign. So rev-vdW-DF2 missed our pass mark (0.2 eV and 25%, with differences under 50% off and 85% right in sign). RPBE met it. Trends between faces are barely tested. No measured case had a halogen, a precursor or a large ligand, or was on Mo or a silicide.", "A random 162 steps were searched again on PET-MAD alone, about three times as hard and from another seed. In rev-vdW-DF2 its top was over 0.1 eV lower (about 14% of a typical barrier) in 24, and that much higher in 11. Only 10 of the lower ones were converged saddles that lead to the products, and those were at most 0.5 eV lower.", "As a test of the program alone, VASP made r²SCAN+rVV10 single points on the same structures for 1099 steps of smaller fragments without spin. Its barriers differed from our DFT code's by a mean 0.004 eV (0.6% of their mean size), and by at most 0.03."], "outcome": "The top is a saddle that was converged on DFT's forces, with a negative curvature along its mode. DFT relaxations from its two sides gave the structures before and after it. Those could stop at 0.05 eV/Å, so either may be a shelf and no true minimum.", "top_above_the_reactants_eV": {"rev-vdW-DF2": 0.33, "r²SCAN+rVV10": 0.4, "optB88-vdW": 0.3, "RPBE": 0.35, "range": "0.10 eV, 29% of their mean size (0.10 eV without RPBE)"}, "reaction_energy_eV": {"rev-vdW-DF2": 0.1, "r²SCAN+rVV10": -0.15, "optB88-vdW": 0.24, "RPBE": 0.09, "range": "0.39 eV, 269% of their mean size (0.39 eV without RPBE)", "signs": "differ"}, "rates": {"about": "By transition-state theory, at kT/h over the highest in free energy of the top and the two sides, with no tunnelling, diffusion or count of equivalent paths. Where two fragments meet, a constant is per site, and is to be multiplied by both coverages. The adsorbate's atoms vibrate harmonically on a rigid slab, with imaginary modes and those under 50 cm⁻¹ raised to that, which understates the entropy of what is loosely bound.", "°C": [200, 300, 400], "forward": {"rev-vdW-DF2_zero_point_change_to_the_top_eV": -0.07, "rev-vdW-DF2_prefactor_over_the_top_at_300_°C_per_s": "6.0e+12", "log10_rate_constant_per_s": {"rev-vdW-DF2": [10.0, 10.5, 10.9], "r²SCAN+rVV10": [9.1, 9.8, 10.3], "optB88-vdW": [10.2, 10.7, 11.0], "RPBE": [9.7, 10.3, 10.7], "range": [1.1, 0.9, 0.7], "range_without_RPBE": [1.1, 0.9, 0.7]}}, "backward": {"rev-vdW-DF2_zero_point_change_to_the_top_eV": -0.03, "rev-vdW-DF2_prefactor_over_the_top_at_300_°C_per_s": "3.6e+12", "log10_rate_constant_per_s": {"rev-vdW-DF2": [10.5, 10.9, 11.1], "r²SCAN+rVV10": [7.0, 8.0, 8.7], "optB88-vdW": [12.3, 12.3, 12.4], "RPBE": [10.2, 10.6, 10.9], "range": [5.3, 4.3, 3.7], "range_without_RPBE": [5.3, 4.3, 3.7]}}}, "in_rev-vdW-DF2": {"apart": {"PH*": "P to 2 Ir and 1 Si", "H*": "H to 1 Ir", "P*": "P to 2 Ir and 2 Si"}, "along_the_path": {"before": {"eV_against_the_top_on_the_structures_mesh": -0.15, "parting_P1–H2_Å": 1.47, "bonded": "P to 2 Ir"}, "top": {"eV_against_the_top_on_the_structures_mesh": 0.0, "parting_P1–H2_Å": 2.0, "bonded": "P to 2 Ir and 1 Si; H to 1 Si"}, "after": {"eV_against_the_top_on_the_structures_mesh": -0.11, "parting_P1–H2_Å": 2.87, "bonded": "P to 2 Ir; H to 1 Si"}}, "at_the_top": {"bonds_to_the_slab_Å": {"P1–Ir(s)": [2.27, 2.29], "P1–Si(s)": [2.83], "H2–Si(s)": [1.6]}, "bader_charge_e": -0.28, "bader_charges_e": {"P1": 0.24, "H2": -0.52}, "work_function_eV": {"clean": 4.95, "with_it": 4.92}, "d_band_centre_of_the_bonded_atoms_when_clean_eV": -2.11, "largest_move_of_a_slab_atom_Å": 0.33, "wavenumbers_cm-1": "287i 208 277 388 673 1570", "structure_Å": "P1 0.00 0.00 1.25; H2 -1.88 -0.63 1.56; Ir(s) -0.62 0.92 -0.75; Ir(s) 1.32 -1.03 -0.28; Si(s) -2.59 -0.33 0.17"}}, "run_times": ["a search for a fragment's poses with the learned potential PET-MAD (98 atoms): 101 s on 16 vCPUs (AMD EPYC).", "a search for a step's saddles with the learned potential PET-MAD (98 atoms): 987 s on 16 vCPUs (AMD EPYC).", "rev-vdW-DF2 search for a saddle and its ends in our DFT code, with the learned potential PET-MAD choosing the steps, 2 runs (98 atoms): 335 to 724 s each on 16 vCPUs (AMD EPYC).", "rev-vdW-DF2 relaxation of a slab in our DFT code (96 atoms): 55 s on 16 vCPUs (AMD EPYC).", "rev-vdW-DF2 single point on a slab in our DFT code, with a search for lower electronic states, 3 runs (96 to 98 atoms): 24 to 1,064 s each on 16 vCPUs (AMD EPYC, Intel Xeon).", "r²SCAN+rVV10 single point on a slab in our DFT code, with a search for lower electronic states, 2 runs (96 to 98 atoms): 126 to 184 s each on 16 vCPUs (AMD EPYC, Intel Xeon).", "optB88-vdW single point on a slab in our DFT code, with a search for lower electronic states, 2 runs (96 to 98 atoms): 24 to 52 s each on 16 vCPUs (AMD EPYC, Intel Xeon).", "RPBE single point on a slab in our DFT code, with a search for lower electronic states, 2 runs (96 to 98 atoms): 22 to 24 s each on 16 vCPUs (AMD EPYC).", "searches for saddles and their ends with a learned potential, and not DFT (98 atoms): 19 s on one shared H100.", "rev-vdW-DF2 force constants of an adsorbate by finite differences in our DFT code (98 atoms): 254 s on 16 vCPUs (AMD EPYC)."]}